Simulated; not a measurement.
{"step": "CHC* + O* → C2* + OH*", "face": "Pt(111)", "about": "Part of a network of reactions for the thermal atomic layer deposition of Pt on itself. The slab was cut from the crystal at rev-vdW-DF2's lattice (a = 3.954 Å), and is 6.8 Å thick, with its lowest 50% of atoms held. In rev-vdW-DF2's tests of this slab with Cl, CO and an adatom, a finer k-mesh than the energies' moved an energy of adsorption by up to 0.02 eV (1.5%), a wider cell (where the site was the same) by 0.03 eV (1.7%), and more held layers by 0.04 eV (2.7%), where the percentages are of those energies' mean size.", "method": "Plane-wave PAW DFT in our DFT code. rev-vdW-DF2 made the structures and vibrations, from starts that learned potentials proposed, and r²SCAN+rVV10, optB88-vdW and RPBE are single points on those structures. optB88-vdW is close kin to rev-vdW-DF2, so their agreement shows little, and RPBE has no dispersion, so it binds large fragments too weakly. A star marks what is adsorbed. Each fragment is alone in its cell on a clean face, where a film that grows is crowded and rough. Energies are electronic, with no zero-point energy unless they say so. The slab is Pt76, with its lowest 38 atoms held, in a cell of 1.29 nm² by 22.5 Å, with a dipole correction. Its k-mesh is 2×2 shifted for structures and 3×3 shifted for energies, which are extrapolated from a Gaussian smearing of 0.2 eV. Each energy had a search for lower electronic states. rev-vdW-DF2's also tested for a magnet, and the other methods have spin only where it found one. Wavenumbers are with the slab held still, so by the reduced mass the stretch of a bond to one of its atoms is too low, by up to about half where that atom is much the lighter. Reactants and products are each at their lowest found, and apart, from runs that aren't among those timed here. Atoms count as bonded within 1.22 times the sum of their covalent radii plus 0.1 Å, and hollows of different stacking aren't told apart.", "search": "The learned potential PET-MAD began 18 scans and 40 guesses with the bonds half made, and refined the lowest, which it also tried at 24 other places. Another learned potential climbed from 32 copies of the lowest tops. DFT tried 3 of the lowest paths, and a lower one may exist. Moves between sites and conformers are taken to be faster than the step. One calculator jumped between all these structures, which is the likely cause of any warning on its trajectory's energy.", "known_errors": ["Against 15 barriers of small molecules on Ru, Rh, Ir and NiAl, derived from measurements (three are those of functionals that match molecular beams, one of them RPBE), the mean absolute error was 0.41 eV (46% of the mean size) in rev-vdW-DF2, 0.50 (55%) in r²SCAN+rVV10, 0.35 (39%) in optB88-vdW and 0.16 (18%) in RPBE. On average rev-vdW-DF2 put the 7 from the gas 0.56 eV (77%) too low, the 5 splittings on the surface 0.29 eV (31%) too low and the 3 recombinations 0.28 eV (22%) too high. In rev-vdW-DF2, 29 differences between them of over 0.2 eV (0.87 on average) were 58% off, and 86% had the right sign. So rev-vdW-DF2 missed our pass mark (0.2 eV and 25%, with differences under 50% off and 85% right in sign). RPBE met it. Trends between faces are barely tested. No measured case had a halogen, a precursor or a large ligand, or was on Mo or a silicide.", "A random 162 steps were searched again on PET-MAD alone, about three times as hard and from another seed. In rev-vdW-DF2 its top was over 0.1 eV lower (about 14% of a typical barrier) in 24, and that much higher in 11. Only 10 of the lower ones were converged saddles that lead to the products, and those were at most 0.5 eV lower.", "As a test of the program alone, VASP made r²SCAN+rVV10 single points on the same structures for 1099 steps of smaller fragments without spin. Its barriers differed from our DFT code's by a mean 0.004 eV (0.6% of their mean size), and by at most 0.03."], "outcome": "The top is a saddle that was converged on DFT's forces, with a negative curvature along its mode. DFT relaxations from its two sides gave the structures before and after it. Those could stop at 0.05 eV/Å, so either may be a shelf and no true minimum.", "top_above_the_reactants_eV": {"rev-vdW-DF2": 1.5, "r²SCAN+rVV10": 1.63, "optB88-vdW": 1.48, "RPBE": 1.44, "range": "0.19 eV, 13% of their mean size (0.15 eV without RPBE)"}, "reaction_energy_eV": {"rev-vdW-DF2": 0.86, "r²SCAN+rVV10": 0.88, "optB88-vdW": 0.88, "RPBE": 0.82, "range": "0.06 eV, 7% of their mean size (0.02 eV without RPBE)", "signs": "agree"}, "rates": {"about": "By transition-state theory, at kT/h over the highest in free energy of the top and the two sides, with no tunnelling, diffusion or count of equivalent paths. Where two fragments meet, a constant is per site, and is to be multiplied by both coverages. The adsorbate's atoms vibrate harmonically on a rigid slab, with imaginary modes and those under 50 cm⁻¹ raised to that, which understates the entropy of what is loosely bound.", "°C": [200, 300, 400], "forward": {"rev-vdW-DF2_zero_point_change_to_the_top_eV": -0.13, "rev-vdW-DF2_prefactor_over_the_top_at_300_°C_per_s": "9.8e+12", "log10_rate_constant_per_s": {"rev-vdW-DF2": [-1.7, 0.9, 2.8], "r²SCAN+rVV10": [-3.1, -0.2, 1.8], "optB88-vdW": [-1.5, 1.0, 2.9], "RPBE": [-1.1, 1.4, 3.2], "range": [2.0, 1.6, 1.4], "range_without_RPBE": [1.6, 1.2, 1.1]}}, "backward": {"rev-vdW-DF2_zero_point_change_to_the_top_eV": -0.12, "rev-vdW-DF2_prefactor_over_the_top_at_300_°C_per_s": "5.5e+12", "log10_rate_constant_per_s": {"rev-vdW-DF2": [7.1, 8.1, 8.8], "r²SCAN+rVV10": [6.0, 7.2, 8.0], "optB88-vdW": [7.5, 8.5, 9.1], "RPBE": [7.3, 8.3, 8.9], "range": [1.5, 1.3, 1.1], "range_without_RPBE": [1.5, 1.3, 1.1]}}}, "in_rev-vdW-DF2": {"apart": {"CHC*": "C to 3 Pt; C to 2 Pt", "O*": "O to 3 Pt", "C2*": "C to 3 Pt (×2)", "OH*": "O to 2 Pt"}, "along_the_path": {"before": {"eV_against_the_top_on_the_structures_mesh": -0.94, "parting_C2–H3_Å": 1.08, "forming_H3–O4_Å": 3.21, "bonded": "C to 3 Pt; C to 2 Pt; O to 3 Pt"}, "top": {"eV_against_the_top_on_the_structures_mesh": 0.0, "parting_C2–H3_Å": 1.33, "forming_H3–O4_Å": 1.27, "bonded": "C to 3 Pt; C to 2 Pt; O to 2 Pt"}, "after": {"eV_against_the_top_on_the_structures_mesh": -0.19, "parting_C2–H3_Å": 1.85, "forming_H3–O4_Å": 1.01, "bonded": "C to 3 Pt; C to 2 Pt; O to 2 Pt"}}, "at_the_top": {"bonds_to_the_slab_Å": {"C1–Pt(s)": [1.91, 2.16, 2.25], "C2–Pt(s)": [2.17, 2.26], "O4–Pt(s)": [2.06, 2.06]}, "own_bonds_Å": {"C1–C2": 1.33, "C2–H3": 1.33}, "bader_charge_e": -0.87, "bader_charges_e": {"C1": -0.29, "C2": -0.27, "H3": 0.48, "O4": -0.79}, "work_function_eV": {"clean": 5.95, "with_it": 5.97}, "d_band_centre_of_the_bonded_atoms_when_clean_eV": -2.18, "largest_move_of_a_slab_atom_Å": 0.26, "wavenumbers_cm-1": "1265i 197 242 293 315 348 412 463 608 1182 1331 1585", "structure_Å": "C1 0.00 0.00 1.20; C2 -1.19 -0.37 1.66; H3 -2.28 -1.09 1.93; O4 -3.35 -1.67 1.58; Pt(s) -0.86 -1.66 -0.05; Pt(s) -1.37 1.29 0.14; Pt(s) 1.54 0.21 0.09; Pt(s) -3.70 -0.37 0.03; Pt(s) -3.22 -3.18 0.18"}}, "run_times": ["a search for a fragment's poses with the learned potential PET-MAD (79 atoms): 159 s on 16 vCPUs (Intel Xeon).", "a search for a step's saddles with the learned potential PET-MAD (80 atoms): 1,512 s on 16 vCPUs (Intel Xeon).", "rev-vdW-DF2 search for a saddle and its ends in our DFT code, with the learned potential PET-MAD choosing the steps, 2 runs (80 atoms): 747 to 834 s each on 16 vCPUs (AMD EPYC).", "rev-vdW-DF2 relaxation of a slab in our DFT code (76 atoms): 85 s on 16 vCPUs (Intel Xeon).", "rev-vdW-DF2 single point on a slab in our DFT code, with a search for lower electronic states, 3 runs (76 to 80 atoms): 46 to 781 s each on 16 vCPUs (AMD EPYC, Intel Xeon).", "r²SCAN+rVV10 single point on a slab in our DFT code, with a search for lower electronic states, 2 runs (76 to 80 atoms): 208 to 713 s each on 16 vCPUs (AMD EPYC, Intel Xeon).", "optB88-vdW single point on a slab in our DFT code, with a search for lower electronic states, 2 runs (76 to 80 atoms): 71 to 179 s each on 16 vCPUs (AMD EPYC, Intel Xeon).", "RPBE single point on a slab in our DFT code, with a search for lower electronic states, 2 runs (76 to 80 atoms): 78 to 101 s each on 16 vCPUs (AMD EPYC, Intel Xeon).", "searches for saddles and their ends with a learned potential, and not DFT (80 atoms): 31 s on one shared H100.", "rev-vdW-DF2 force constants of an adsorbate by finite differences in our DFT code (80 atoms): 600 s on 16 vCPUs (AMD EPYC)."]}